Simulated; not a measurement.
{"film": "Mo", "face": "Mo(110)", "precursor": "MoOCl4", "co_reactants": ["CH3CH2OH"], "about": "A calculated cycle of thermal atomic layer deposition (ALD), in growth on one face of the film itself, so it says nothing of nucleation on another material. Its values are calculated, and use a measurement only where they say so. The precursor and the process may never have been tried, and volatility wasn't calculated. * marks an adsorbed species, (g) a gas and (s) a solid. Formulas show which atoms are joined, and no multiple bonds.", "caveat": "In rev-vdW-DF2's tests of this slab with Cl, CO and an adatom, a finer k-mesh than the energies' moved an energy of adsorption by up to 0.03 eV (1.5%), a wider cell (where the site was the same) by 0.02 eV (0.8%), and more held layers by 0.02 eV (0.9%), where the percentages are of those energies' mean size.", "series": ["Thermal ALD on Mo(110) with CH3CH2OH, in which the metal's precursor changes", "Thermal ALD on Mo(110) from MoOCl4, in which the co-reactant changes", "Thermal ALD from MoOCl4 and CH3CH2OH, in which the film or its face changes"], "conditions": "MoOCl4 at 10 Pa for 2 s, then CH3CH2OH at 100 Pa for 10 s, each followed by 5 s in vacuum.", "method": {"slab": "The slab was cut from the crystal at rev-vdW-DF2's lattice (a = 3.149 Å), and is 6.7 Å thick, with its lowest 50% of atoms held.", "dft": "Plane-wave PAW DFT in our DFT code. Each adsorbed fragment and each step was calculated alone on a slab about 11 to 14 Å wide. Learned potentials proposed poses and paths, and rev-vdW-DF2 gave the structures and the adsorbates' harmonic vibrations. r²SCAN+rVV10, optB88-vdW and RPBE are single points on those. optB88-vdW is close kin to rev-vdW-DF2, so their agreement shows little. RPBE has no dispersion, and can leave a molecule unbound on those structures, which acts as a false barrier to its landing, so its kinetics means little for bulky precursors.", "network": "The steps were listed by rule: the loss of each ligand, the scissions of small fragments, chosen transfers of H and of ligands, and the ways to volatile products. A step outside that list may be faster. A metal complex or silane that any of our cycles doses is taken only in the pose in which it lands, even where a step makes it on the face. Some have a form that is lower by 0.2 to about 2 eV, so such a step can be far too slow. A larger ligand breaks down only by the one or two routes that a rough search with the learned potential PET-MAD found easiest, and takes H in one order. That choice matters: for one Ru precursor, adding other cycles' carbon fragments cut the growth 7 to 600 times, and the precursor's own deposition thousands of times.", "rates": "Harmonic transition-state theory, on the adsorbates' own modes less a saddle's lowest, with those under 50 cm⁻¹ raised to that, and ideal gases with their full entropy. There's no tunnelling, and equivalent paths count once. Diffusion and a molecule's landing in its adsorbed state are assumed to have no barrier. An atom joins or leaves a solid, with no barrier, as a bare adatom. On a flat face a lone one usually lies well above the solid, so the last ligand may leave more easily at a real step or island. A metal atom can also do so with one of the face's O, as at a kink, and in a further run with one halogen. Either can give etching, which may or may not be real. Where DFT's layers of a compound film's own elements, or of Al or Zn, gather into islands, atoms also pass straight between those and the solids, which can speed etching as well as growth, though a step's values are a lone adatom's. Other atoms first have to leave theirs.", "simulation": "Our own mean-field rate equations, with 15 sites a nm² and nothing fitted to measurements, ran from the clean face for up to 100 cycles. Residues can go on building up for thousands, so even a growth that isn't marked as still changing may later fall, or stop. By-products never return, one with a metal, Si or B but no C or H leaves no faster than its vapour pressure in that functional allows (where it isn't also a reactant, and the calculated solids and 100 Pa of O2 can make it up; RPBE's is often many powers of ten above the others', and can give false etching), and the face keeps its structure. In a cycle, residues stay on top and block the face, and a solid that their chemical potentials favour is only noted. The precursor was also run by itself, on the steps that all its cycles on this face share, and once more with its metal's carbides, nitrides, oxides and phosphides free to grow and one atomic layer of the film within reach. Any carbon of its own can also become graphite, with no barrier, in a third such run, and in no other. In those three its own O, and its N except on a nitride, are crowded as its other fragments are. No other solid has a surface of its own, so the model can miss the growth of an oxide that ends a real window. The cycles ended sooner only where they repeated exactly, or were very slow to integrate. Any others are marked as still changing if their deposit varied by over 5% plus 0.005 atoms a nm² in the last 30, unless they swing. A swing's mean can depend on the time steps. Bare foreign adatoms that are under 1e-20 a site name no solid, unless the face also holds islands of them, or bare carbon chains.", "crowding": "A fragment's binding weakens as in DFT's layers of it, or of one with the same two or more atoms other than H, and steeply beyond the densest, which a small cell can make too sharp for a large ligand. Any other, and NH3, is raised by the layer's spreading pressure times its van der Waals footprint, and if it's volatile by at most its binding. Any attraction in DFT's layers is left out, unless single atoms gather into islands. A gas with a calculated vapour pressure counts as volatile above 1e-4 Pa, a sharp switch that can itself start or stop the growth. Only this cycle's own layers lend their curves, so another cycle on this face may crowd the same fragment differently. A molecule that may lie on top of the layer takes almost no room, so one that evaporates slowly can pile up past a layer. A metal complex's saddle is raised as its reactants are, and any other by the mean of its two sides. There are no hydrogen bonds between unlike species, so NH3 and H2O are hindered too much. In 5678 of our rev-vdW-DF2 calculations of a fragment or a saddle in a layer of another, made after this rule was chosen, the mean rise was 0.52 eV, and 0.80 eV by this rule, whose mean error was 0.50 eV (77% of the rises' mean size). 40% of those layers were of O, CO, Cl or F, and 75% on pure metals. A full layer can jam, since a step's products need their whole size in it, which can give a false lack of growth. Growth can be very sensitive to those sizes: making one residue 7% smaller cut one cycle's a hundredfold, and giving fragments that differ only in H their own sizes, in place of one, moved some onsets by over 200 K, in several functionals alike. The model also assumes that H crowds only H, that bare metal atoms crowd only each other, that a co-reactant's own O, N, halogen, Si, B, Al or Zn species crowd only each other (but for O beside a halide or oxide precursor), and that all the rest crowd each other. In DFT's layers those groups do crowd each other. The assumption stands in for a real layer's defects and for reactions on top of it, so the groups' amounts can add up to more than a real face holds. One further run has a single group. Where a layer was calculated in two cells, and its lone fragment binds more strongly in the wider one than in the narrower, that gain is left out, as is any smaller repulsion."}, "checks_against_measurements": ["This model missed our pass mark against published processes (70% of each outcome right, and temperatures within 50 K, better than guessing their median and 75% in order). So did an earlier version, whose cases guided its changes. It ran at its own doses, on flat faces, and is fitted to no case, but wasn't built blind to any. Growth counted, self-limited or not, at any temperature that the paper tried, unless one foreign solid stayed favoured. The figures are rev-vdW-DF2's. Its new cases are too few for a pass. Of 6 processes that grew the metal, it grew it in 3, but all of those are just old cases with one more dose. In 6 that grew an oxide or a nitride, it grew no metal, but nothing else either. For 7 precursors, its temperatures of decomposition were a mean 219 K from the published ones (42% of the absolute temperature; +162 K with its sign), or 120 K (23%; +40 K) if their carbon can become graphite, against 85 K for guessing their median. Many of the published ones are only upper bounds, and one is disputed. On the old cases, which are no test of the changes, it grew the metal in 19 of the 24 that did (RPBE in 4, and rev-vdW-DF2 in 2 if every adsorbate crowds every other), and wrongly in 3 of the 11 that didn't. It was off by 78 K (16%; +58 K) in 18 lowest reported temperatures of growth, against 47 K for guessing, and by 267 K (50%; +255 K) in 8 of decomposition, or 126 K (24%; +37 K) with graphite, against 86 K. Temperatures outside 50 to 650 °C count as those ends, and without graphite 9 of the 15 precursors didn't decompose below 650 °C. Most of the processes that grew the metal burn the ligands of Ru, Rh or Ir, and none confirms the model's growth from a chloride, or of a silicide or an aluminide.", "Against the tabulated enthalpies of 26 whole reactions of 12 precursors (halides, carbonyls and RuO₄), for each molecule of precursor, the mean absolute error was 1.57 eV (47% of the mean size) in rev-vdW-DF2, 1.59 (47%) in r²SCAN+rVV10, 1.94 (57%) in optB88-vdW and 1.76 (52%) in RPBE. Every one was too far uphill in every method, so the methods' spread doesn't show this error. VASP repeated three of them in all but RPBE, and was a further 0.05 to 0.36 eV uphill (2% to 13% of the error). In rev-vdW-DF2, 93 differences between them of over 0.3 eV (5.1 on average) were 15% off, and 95% had the right sign. So rev-vdW-DF2 missed our pass mark (0.5 eV and 15%). For 3 that burn two precursors' ligands, the mean absolute error was 5.53 eV (8.9% of the mean size) in rev-vdW-DF2, 4.46 (7.1%) in r²SCAN+rVV10, 5.67 (9.1%) in optB88-vdW and 4.88 (7.8%) in RPBE. So rev-vdW-DF2 missed our pass mark (the same).", "Against 15 barriers of small molecules on Ru, Rh, Ir and NiAl, derived from measurements (three are those of functionals that match molecular beams, one of them RPBE), the mean absolute error was 0.41 eV (46% of the mean size) in rev-vdW-DF2, 0.50 (55%) in r²SCAN+rVV10, 0.35 (39%) in optB88-vdW and 0.16 (18%) in RPBE. On average rev-vdW-DF2 put the 7 from the gas 0.56 eV (77%) too low, the 5 splittings on the surface 0.29 eV (31%) too low and the 3 recombinations 0.28 eV (22%) too high. In rev-vdW-DF2, 29 differences between them of over 0.2 eV (0.87 on average) were 58% off, and 86% had the right sign. So rev-vdW-DF2 missed our pass mark (0.2 eV and 25%, with differences under 50% off and 85% right in sign). RPBE met it. Trends between faces are barely tested. No measured case had a halogen, a precursor or a large ligand, or was on Mo or a silicide.", "Against 9 binding energies of H, O and small molecules on Ru, Rh and Ir, derived from measurements, the mean absolute error was 0.33 eV (29% of the mean size) in rev-vdW-DF2, 0.49 (43%) in r²SCAN+rVV10, 0.33 (29%) in optB88-vdW and 0.29 (25%) in RPBE. In rev-vdW-DF2, all of them were too strong. RPBE's error is mostly that of NH₃ and two alkanes, which it binds too weakly or not at all. In rev-vdW-DF2, 7 differences between them of over 0.2 eV (0.61 on average) were 25% off, and 100% had the right sign. So rev-vdW-DF2 missed our pass mark (0.2 eV and 25%, with differences under 50% off and 85% right in sign). Trends between faces are barely tested. No measured case had a halogen, a precursor or a large ligand, or was on Mo or a compound."], "this_network": {"fragments": 63, "steps": {"with a saddle": 116, "with no saddle on their lowest proposed path": 3, "with an estimated top": 5, "dropped, since a fragment of theirs falls apart by itself": 2, "left out for want of a value": 1}, "layers": 11, "left_out": ["MoCl* + H* → Mo* + HCl*"]}, "how_steps_are_given": "Each functional's list is the reaction energy and the barrier (electronic, in eV), and log10 of the rate constant per second at 200, 300 and 400 °C. All are for the bare face, and count from reactants that lie apart, so crowding changes them. A rate is the constant times each reactant's coverage, and a landing's is for one site at its dose's pressure. The bonds and the prefactor are rev-vdW-DF2's, and the prefactor goes with the electronic barrier at 300 °C. The lists of fastest steps rank only scissions, chosen transfers and desorption, and not additions or most other reverse steps, which may be faster.", "cycle": {"simulation": "rev-vdW-DF2's at 400 °C", "outcome": "no growth of Mo, with solid MoO2 favoured", "route": "A closed route for one unit of film, which doesn't run at any useful rate. It's pieced together from the commonest steps in any of that simulation's cycles, with a preference for taking up a co-reactant and for ordinary by-products.", "net": {"reaction": "MoOCl4(g) + 2 CH3CH2OH(g) → Mo(s) + 2 CH3CHO(g) + 1/2 O2(g) + 4 HCl(g)", "electronic energy, and free energy at 200, 300 and 400 °C with each gas at 1 bar, in eV": {"rev-vdW-DF2": [4.98, 2.08, 1.59, 1.1], "r²SCAN+rVV10": [5.23, 2.33, 1.84, 1.34], "optB88-vdW": [5.22, 2.32, 1.83, 1.33], "RPBE": [4.59, 1.69, 1.2, 0.7]}, "agreement": "The functionals agree on the sign at 300 °C, where they differ by up to 0.64 eV, or 40% of its mean size.", "by_other_methods": {"about": "Enthalpy at 298 K, partly from measurement. The gases and the solid's free atoms are in each method, in Gaussians, with rev-vdW-DF2's vibrations. The atoms condense by their elements' measured enthalpies of sublimation (CRC Handbook, 2000), and a compound forms from its elements in rev-vdW-DF2. It has no spin–orbit coupling, whose lowering of a heavy atom would put deposition further downhill. No rate or simulation uses it. Against the tabulated enthalpies of 12 reductions of gaseous halides and oxides by H₂, the mean absolute error was 0.46 eV (20% of the mean size) in ωB97M-V, 0.55 (23%) in ωB97M(2) and 0.35 (15%) in CCSD(T). So ωB97M-V missed our pass mark (0.5 eV and 15%). On the 26 reactions by which the slabs' methods were checked, the mean absolute error was 0.72 eV (21% of the mean size) in ωB97M-V, 0.85 (25%) in ωB97M(2) and 0.32 (9.4%) in CCSD(T). On the 3 that burn ligands, the mean absolute error was 1.68 eV (2.7% of the mean size) in ωB97M-V, 1.68 (2.7%) in ωB97M(2) and 0.32 (2.1%) in CCSD(T) (on the 1 that gave a value). No scored case had Rh or Ir.", "enthalpy_at_25_°C_eV": {"CCSD(T)": 3.11, "ωB97M-V": 2.71, "ωB97M(2)": 3.54}}}, "doses": [{"dose": "MoOCl4", "sum": "MoOCl4(g) + 4 H* → Mo(s) + 4 HCl(g) + O*", "steps": [{"step": "MoOCl4(g) → MoOCl4*", "rev-vdW-DF2": [-6.07, 0.0, 3.7, 3.7, 3.6], "r²SCAN+rVV10": [-6.79, 0.0, 3.7, 3.7, 3.6], "optB88-vdW": [-5.98, 0.0, 3.7, 3.7, 3.6], "RPBE": [-3.88, 0.0, 3.7, 3.7, 3.6]}, {"step": "MoOCl4* → MoCl4* + O*", "note": "In DFT further bonds parted beyond its top.", "rev-vdW-DF2": [-1.16, 0.16, 10.8, 11.0, 11.2], "r²SCAN+rVV10": [-1.18, 0.18, 10.5, 10.8, 11.0], "optB88-vdW": [-1.22, 0.12, 11.1, 11.4, 11.5], "RPBE": [-1.12, 0.12, 11.1, 11.3, 11.5], "bonds_at_the_saddle": "Mo–O 2.56 Å", "log10_prefactor": 12.4}, {"step": "MoCl4* → MoCl2* + 2 Cl*, with no saddle by assumption", "note": "Many starts of MoCl4* fell apart as they relaxed on the learned potential PET-MAD, so the simulation lets it split and rejoin with no saddle, beside any path that has one. DFT didn't test that.", "reaction_energy_eV": {"rev-vdW-DF2": -0.99, "r²SCAN+rVV10": -0.95, "optB88-vdW": -0.99, "RPBE": -1.17}}, {"step": "MoCl2* → MoCl* + Cl*", "rev-vdW-DF2": [0.04, 0.38, 8.8, 9.5, 10.0], "r²SCAN+rVV10": [-0.01, 0.35, 9.1, 9.8, 10.2], "optB88-vdW": [0.06, 0.4, 8.6, 9.3, 9.9], "RPBE": [0.11, 0.49, 7.7, 8.6, 9.2], "bonds_at_the_saddle": "Mo–Cl 2.88 Å", "log10_prefactor": 12.8}, {"step": "MoCl* → Mo* + Cl*", "rev-vdW-DF2": [-0.3, 0.09, 11.7, 11.9, 12.0], "r²SCAN+rVV10": [-0.32, 0.08, 11.8, 12.0, 12.1], "optB88-vdW": [-0.28, 0.09, 11.7, 11.9, 12.0], "RPBE": [-0.19, 0.14, 11.2, 11.5, 11.6], "bonds_at_the_saddle": "Mo–Cl 2.72 Å", "log10_prefactor": 12.7}, {"step": "Mo* → Mo(s)", "reaction_energy_eV": {"rev-vdW-DF2": -1.12, "r²SCAN+rVV10": -1.18, "optB88-vdW": -1.03, "RPBE": -0.99}}, {"step": "H* + O* → OH*", "times": "4", "rev-vdW-DF2": [1.12, 1.76, -4.9, -1.6, 0.7], "r²SCAN+rVV10": [1.17, 1.86, -5.9, -2.5, 0.0], "optB88-vdW": [1.12, 1.82, -5.4, -2.1, 0.3], "RPBE": [1.11, 1.74, -4.6, -1.4, 0.8], "bonds_at_the_saddle": "O–H 1.16 Å", "log10_prefactor": 13.9}, {"step": "Cl* + OH* → HCl* + O*", "times": "4", "note": "Its lowest proposed path had no saddle. Any further barrier is the height of a pose on that path over the lowest one.", "rev-vdW-DF2": [1.37, 1.37, 1.0, 3.4, 5.0], "r²SCAN+rVV10": [1.51, 1.51, -0.5, 2.2, 4.0], "optB88-vdW": [1.35, 1.35, 1.2, 3.6, 5.2], "RPBE": [1.16, 1.16, 2.9, 4.9, 6.3], "log10_prefactor": 15.4}, {"step": "HCl* → HCl(g)", "times": "4", "rev-vdW-DF2": [0.36, 0.36, 10.5, 11.1, 11.4], "r²SCAN+rVV10": [0.43, 0.43, 9.8, 10.4, 10.9], "optB88-vdW": [0.37, 0.37, 10.4, 11.0, 11.3], "RPBE": [-0.06, 0.0, 13.0, 13.1, 13.1], "log10_prefactor": 14.2}]}, {"dose": "CH3CH2OH", "sum": "2 CH3CH2OH(g) + O* → 2 CH3CHO(g) + 1/2 O2(g) + 4 H*", "steps": [{"step": "CH3CH2OH(g) → CH3CH2OH*", "times": "2", "rev-vdW-DF2": [-0.92, 0.0, 5.1, 5.0, 5.0], "r²SCAN+rVV10": [-1.08, 0.0, 5.1, 5.0, 5.0], "optB88-vdW": [-0.96, 0.0, 5.1, 5.0, 5.0], "RPBE": [-0.14, 0.0, 2.3, 2.2, 2.2]}, {"step": "CH3CH2OH* → CH3CH2O* + H*", "times": "2", "rev-vdW-DF2": [-1.61, 0.24, 12.0, 12.2, 12.3], "r²SCAN+rVV10": [-1.72, 0.26, 11.8, 12.0, 12.2], "optB88-vdW": [-1.63, 0.26, 11.7, 12.0, 12.1], "RPBE": [-1.41, 0.29, 11.5, 11.7, 11.9], "bonds_at_the_saddle": "O–H 1.19 Å", "log10_prefactor": 14.3}, {"step": "CH3CH2O* → CH3CHO* + H*", "times": "2", "rev-vdW-DF2": [-0.13, 0.8, 5.9, 7.1, 8.0], "r²SCAN+rVV10": [-0.21, 0.82, 5.8, 7.0, 7.9], "optB88-vdW": [-0.01, 0.89, 4.9, 6.3, 7.3], "RPBE": [0.03, 0.93, 4.6, 6.0, 7.0], "bonds_at_the_saddle": "C–H 1.56 Å", "log10_prefactor": 14.2}, {"step": "CH3CHO* → CH3CHO(g)", "times": "2", "rev-vdW-DF2": [2.13, 2.13, -4.5, -0.7, 2.0], "r²SCAN+rVV10": [2.4, 2.4, -7.4, -3.1, 0.0], "optB88-vdW": [2.1, 2.1, -4.2, -0.4, 2.3], "RPBE": [1.13, 1.13, 6.1, 8.1, 9.5], "log10_prefactor": 18.1}, {"step": "2 O* → O2*, with no saddle by assumption", "times": "1/2", "note": "Many starts of O2* fell apart as they relaxed on the learned potential PET-MAD, so the simulation lets it split and rejoin with no saddle, beside any path that has one. DFT didn't test that.", "reaction_energy_eV": {"rev-vdW-DF2": 6.85, "r²SCAN+rVV10": 7.38, "optB88-vdW": 6.89, "RPBE": 6.29}}, {"step": "O2* → O2(g)", "times": "1/2", "rev-vdW-DF2": [1.65, 1.65, -1.2, 1.7, 3.7], "r²SCAN+rVV10": [1.42, 1.42, 1.2, 3.7, 5.4], "optB88-vdW": [1.7, 1.7, -1.8, 1.2, 3.3], "RPBE": [1.24, 1.24, 3.1, 5.3, 6.8], "log10_prefactor": 16.2}]}]}, "competing_reactions": {"fastest_steps_of_each_reactant_and_ligand": {"MoOCl4*": [{"step": "MoOCl4* → MoOCl2* + 2 Cl*, with no saddle by assumption", "note": "Many starts of MoOCl4* fell apart as they relaxed on the learned potential PET-MAD, so the simulation lets it split and rejoin with no saddle, beside any path that has one. DFT didn't test that.", "reaction_energy_eV": {"rev-vdW-DF2": -1.42, "r²SCAN+rVV10": -1.4, "optB88-vdW": -1.46, "RPBE": -1.45}}, {"step": "MoOCl4* → MoOCl3* + Cl*", "rev-vdW-DF2": [-1.06, 0.0, 12.2, 12.2, 12.2], "r²SCAN+rVV10": [-1.11, 0.0, 12.3, 12.3, 12.3], "optB88-vdW": [-1.06, 0.0, 12.3, 12.3, 12.3], "RPBE": [-0.89, 0.0, 12.3, 12.3, 12.3], "bonds_at_the_saddle": "Mo–Cl 2.58 Å", "log10_prefactor": 12.3}, {"step": "MoOCl4* → MoCl4* + O*", "values": "as above"}, {"step": "MoOCl4* → MoOCl4(g)", "rev-vdW-DF2": [6.07, 6.07, -46.6, -35.5, -27.7], "r²SCAN+rVV10": [6.79, 6.79, -54.3, -41.8, -33.1], "optB88-vdW": [5.98, 5.98, -45.6, -34.7, -27.0], "RPBE": [3.88, 3.88, -23.3, -16.2, -11.3], "log10_prefactor": 17.9}], "CH3CH2OH*": [{"step": "CH3CH2OH* + O* → CH3CH2O* + OH*", "rev-vdW-DF2": [-0.49, 0.15, 12.2, 12.2, 12.3], "r²SCAN+rVV10": [-0.55, 0.14, 12.2, 12.3, 12.3], "optB88-vdW": [-0.51, 0.16, 12.1, 12.2, 12.2], "RPBE": [-0.3, 0.28, 10.7, 11.1, 11.3], "bonds_at_the_saddle": "O–H 1.23 Å, H–O 1.19 Å", "log10_prefactor": 13.6}, {"step": "CH3CH2OH* → CH3CH2O* + H*", "values": "as above"}, {"step": "CH3CH2OH* → CH3CH2OH(g)", "rev-vdW-DF2": [0.92, 0.92, 7.4, 9.0, 10.1], "r²SCAN+rVV10": [1.08, 1.08, 5.8, 7.7, 8.9], "optB88-vdW": [0.96, 0.96, 7.0, 8.7, 9.8], "RPBE": [0.14, 0.14, 13.0, 13.1, 13.1], "log10_prefactor": 17.1}]}, "the_precursor_alone": {"about": "One dose and purge of the precursor on the clean face at 400 °C, in rev-vdW-DF2's simulation.", "gases_given_off_less_taken_up_per_nm2": {"MoOCl4(g)": -16, "MoCl4(g)": 13, "Cl2(g)": 4.3, "MoOCl3(g)": 1.4, "MoO2Cl2(g)": 0.037}, "left_on_each_nm2": {"O*": 14}, "doubt": "For its gases to leave at 400 °C, the model's crowding has to weaken their binding: MoCl4's by at least 3.1 eV, Cl2's by at least 3.7 eV and MoOCl3's by at least 2.6 eV. On a real face they may stay, or react in another way.", "one_of_its_routes": "MoOCl4(g) → MoCl4(g) + O*", "steps": [{"step": "MoOCl4(g) → MoOCl4*", "values": "as above"}, {"step": "MoOCl4* → MoCl4* + O*", "values": "as above"}, {"step": "MoCl4* → MoCl4(g)", "rev-vdW-DF2": [5.74, 5.74, -42.1, -31.6, -24.3], "r²SCAN+rVV10": [5.91, 5.91, -43.9, -33.1, -25.5], "optB88-vdW": [5.64, 5.64, -41.0, -30.7, -23.5], "RPBE": [3.59, 3.59, -19.2, -12.7, -8.2], "log10_prefactor": 18.9}]}, "by_thermodynamics": {"about": "Each reactant's most favourable overall reaction by itself or with the film, whatever its rate, among the calculated solids and this network's gases, by rev-vdW-DF2's free energy at 300 °C.", "MoOCl4": {"reaction": "3/2 Mo(s) + MoOCl4(g) → 2 MoCl2(s) + 1/2 MoO2(s)", "electronic energy, and free energy at 200, 300 and 400 °C with each gas at 1 bar, in eV": {"rev-vdW-DF2": [-2.94, -1.76, -1.53, -1.3], "r²SCAN+rVV10": [-3.42, -2.24, -2.01, -1.78], "optB88-vdW": [-3.24, -2.06, -1.83, -1.6], "RPBE": [-1.34, -0.16, 0.08, 0.31]}, "agreement": "The functionals disagree on the sign at 300 °C, where they differ by up to 2.09 eV, or 153% of its mean size."}, "CH3CH2OH": {"reaction": "9/2 Mo(s) + CH3CH2OH(g) → 2 Mo2C(s) + 1/2 MoO2(s) + 3 H2(g)", "electronic energy, and free energy at 200, 300 and 400 °C with each gas at 1 bar, in eV": {"rev-vdW-DF2": [-1.44, -2.97, -3.15, -3.34], "r²SCAN+rVV10": [-1.17, -2.7, -2.88, -3.07], "optB88-vdW": [-1.52, -3.05, -3.23, -3.42], "RPBE": [-0.39, -1.92, -2.1, -2.29]}, "agreement": "The functionals agree on the sign at 300 °C, where they differ by up to 1.13 eV, or 40% of its mean size."}}, "decomposition_in_the_gas": {"method": "Single points in Gaussian bases in our DFT code, on PBE0-D3(BJ) structures, for the single steps that a search with the learned potential OrbMol-v2 found likeliest. Saddles have transition-state theory's rates, and bonds that break without one a ceiling, from rejoining at every collision. The rates are for 10 Pa of the vapour in 100 Pa of N2, and are forward ones alone, so less is lost where the products rejoin. Surfaces, chains and routes of several steps aren't counted, and can be far faster. Against 5 measured rates of silanes' and aluminium alkyls' eliminations at high pressure, the rates were off by a mean factor of 18.1 in ωB97M-V, 19.8 in PBE0-D3(BJ) and 86.0 in r²SCAN-D4. As free-energy barriers, in ωB97M-V, 8 differences between them of over 0.2 eV (0.68 on average) were 29% off, and 100% had the right sign. So ωB97M-V missed our pass mark (tenfold, with differences under 50% off and 85% right in sign). No transition metal's rate was checked, nor the slowing at low pressure. These rates aren't in the simulation.", "MoOCl4": {"fastest_at_400_°C": "MoOCl4 → MoOCl3 + Cl", "log10 of a ceiling on the calculated channels' forward rate per second at 200, 300 and 400 °C": {"ωB97M-V": [-3.8, -0.9, 1.0], "PBE0-D3(BJ)": [-5.6, -2.3, -0.1], "r²SCAN-D4": [-8.2, -4.3, -1.8], "ωB97M(2)": [-5.7, -2.4, -0.2], "CCSD(T)": [-4.7, -1.6, 0.4]}}, "CH3CH2OH": {"fastest_at_400_°C": "CH3CH2OH → C2H4 + H2O", "log10 of the calculated channels' forward rate per second at 200, 300 and 400 °C": {"ωB97M-V": [-16.4, -11.2, -7.5], "PBE0-D3(BJ)": [-16.1, -10.9, -7.2], "r²SCAN-D4": [-14.7, -9.7, -6.2], "ωB97M(2)": [-16.9, -11.6, -7.8], "CCSD(T)": [-17.1, -11.8, -7.9]}}}}, "simulated_growth": {"about": "Simulated every 25 °C. Growth is the metal's atoms a nm² in the last cycle, and counts from 0.15. It's unlimited, as in chemical vapour deposition, if it's over 30 or if a dose of the precursor by itself still deposits over a quarter as much after 200 to 1,900 s of it, on the shared steps, which lack any traps or routes that this cycle's add. That deposit may then still be changing, by tenfold or more. What one reactant deposits otherwise is named at about that share, and etching is a net loss of the metal. Such rates assume an endless supply of gas. Self-limited growth needn't be saturated, since the cycle may clear the residues that stop a reactant by itself. A window is where growth is self-limited, the metal's share of the deposit is within 9 at.% of the film's, the precursor doesn't go on depositing with its residues, and no foreign solid is named. One is named only if it's favoured at the end of every dose (in unlimited growth, of the precursor's), among the elements and the incomplete set of compounds, nearly all binary, that were calculated. The face also has to hold over one atom a nm² of each of its foreign elements, even if only in whole ligands, so a solid may be favoured within a window too. Of several, the one that gains most for each of its atoms is named, though another may be more stable. All four functionals put every checked deposition from a halide, a carbonyl or RuO4 too far uphill, by about half of its enthalpy's mean size, so a lack of growth, or etching, may be false even where they agree.", "doubt": "Near or below the simulated amounts of O*, DFT's layers rebuild the face or react, so their saturation is unsure, and a real face may go on reacting.", "rev-vdW-DF2": {"outcomes": {"50 to 100 °C": "no growth of Mo, with solid MoCl2 favoured", "125 to 650 °C": "no growth of Mo, with solid MoO2 favoured"}, "°C": [100, 150, 200, 250, 300, 350, 400], "Mo in a cycle": [0, 0, 0, 0, 0, 0, 0], "Mo from the precursor alone": [0, 0, 0, 0, 0, 0, 0], "at_400_°C_where_the_cycles_give_no_growth": {"left_on_each_nm2": {"O*": 14}}}, "r²SCAN+rVV10": {"outcomes": {"50 to 650 °C": "no growth of Mo, with solid MoO2 favoured"}, "°C": [100, 150, 200, 250, 300, 350, 400], "Mo in a cycle": [0, 0, 0, 0, 0, 0, 0], "Mo from the precursor alone": [0, 0, 0, 0, 0, 0, 0], "at_400_°C_where_the_cycles_give_no_growth": {"left_on_each_nm2": {"O*": 14}}}, "optB88-vdW": {"outcomes": {"50 to 100 °C": "no growth of Mo, with solid MoCl2 favoured", "125 to 650 °C": "no growth of Mo, with solid MoO2 favoured"}, "°C": [100, 150, 200, 250, 300, 350, 400], "Mo in a cycle": [0, 0, 0, 0, 0, 0, 0], "Mo from the precursor alone": [0, 0, 0, 0, 0, 0, 0], "at_400_°C_where_the_cycles_give_no_growth": {"left_on_each_nm2": {"O*": 14}}}, "RPBE": {"outcomes": {"50 to 650 °C": "no growth of Mo, with solid Mo4O11 favoured"}, "°C": [100, 150, 200, 250, 300, 350, 400], "Mo in a cycle": [0, 0, 0, 0, 0, 0, 0], "Mo from the precursor alone": [0, 0, 0, 0, 0, 0, 0], "at_400_°C_where_the_cycles_give_no_growth": {"left_on_each_nm2": {"O*": 14}}}, "rev-vdW-DF2, if every adsorbate crowds every other": {"50 to 100 °C": "no growth of Mo, with solid MoCl2 favoured", "125 to 650 °C": "no growth of Mo, with solid MoO2 favoured"}, "rev-vdW-DF2, if a metal atom can join or leave the film with one halogen, as at a kink": {"50 to 100 °C": "no growth of Mo, with solid MoCl2 favoured", "125 to 650 °C": "no growth of Mo, with solid MoO2 favoured"}}, "one_simulated_cycle": {"about": "Cycle 100 of rev-vdW-DF2's simulation at 400 °C, on each nm². Only the largest amounts are given.", "doses": [{"dose": "MoOCl4", "gases_given_off_less_taken_up": {}, "left_after_its_purge": {"O*": 14}}, {"dose": "CH3CH2OH", "gases_given_off_less_taken_up": {}, "left_after_its_purge": {"O*": 14}}]}, "simulated_window_up_to_400_°C": {"rev-vdW-DF2": "none", "r²SCAN+rVV10": "none", "optB88-vdW": "none", "RPBE": "none", "agreement": "No functional has one.", "rev-vdW-DF2, if every adsorbate crowds every other": "none", "rev-vdW-DF2, if the steps whose tops weren't found have no barrier": "none", "rev-vdW-DF2, if a metal atom can join or leave the film with one halogen, as at a kink": "none"}}